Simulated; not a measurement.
{"formula": "NiTi3V2(PO4)6", "space_group": "R3", "property": "Bader charges", "method": {"name": "r²SCAN+U (U = 2.4 eV on Ni, 1.4 eV on Ti and 1 eV on V), with Bader's analysis of the density", "program": "our DFT code", "known_error": "In our tests on over 100 crystals, our DFT code's and VASP's mean charges of an element differed by 0.01 e in the median, and by about 0.3 e at most, in perchlorates, where our DFT code's match a calculation with all the electrons."}, "notes": ["Sites are numbered by element in the order of the structure's list, and are given only where an element's atoms differ by 0.05 e or more.", "A Bader charge is not an oxidation state: in a salt it's usually smaller, and in an alloy it also counts how the atoms share the space.", "Our own script averages the atoms' charges, and gives any maximum of the density on a bond between two like atoms of a non-metal or metalloid to those atoms.", "The remaining notes are on the crystal's structure and ground state.", "In our tests on oxides, the gap in r²SCAN with a U missed measured ones by 0.5 eV on average, and was about as often too wide as too narrow.", "r²SCAN+U can choose the wrong magnetic order, or give one to a crystal that really has none."], "caution": "The crystal's structure or ground state is in some doubt; see the notes after the results.", "values": {"mean_charges_e": {"Ni": 1.47, "Ti": 2.47, "V": 1.66, "P": 3.9, "O": -1.48}, "charges_of_unlike_sites_e": {"O1": -1.45, "O2": -1.43, "O3": -1.52, "O4": -1.5, "O5": -1.5, "O6": -1.45, "O7": -1.5, "O8": -1.52}, "mean_basin_volumes_Å3": {"Ni": 8.5, "Ti": 6.8, "V": 11.7, "P": 2.8, "O": 15.1}}, "structure": {"cell": {"a": 8.565, "c": 20.625}, "sites": [["Ni", "3a", 0, 0, -0.0009], ["Ti", "3a", 0, 0, 0.2132], ["Ti", "3a", 0, 0, 0.5037], ["Ti", "3a", 0, 0, 0.7162], ["V", "3a", 0, 0, 0.36], ["V", "3a", 0, 0, 0.8589], ["P", "9b", 0.0405, 0.3741, 0.7728], ["P", "9b", 0.0399, 0.6681, 0.2755], ["O", "9b", 0.0018, 0.8097, 0.6698], ["O", "9b", 0.0044, 0.1906, 0.1674], ["O", "9b", 0.0036, 0.2043, 0.0449], ["O", "9b", 0.0184, 0.8365, 0.2824], ["O", "9b", 0.0224, 0.1851, 0.7823], ["O", "9b", 0.159, 0.6908, 0.2166], ["O", "9b", 0.1635, 0.4888, 0.1049], ["O", "9b", 0.1664, 0.6924, 0.5976]], "relaxed_in": "r²SCAN+U (U = 2.4 eV on Ni, 1.4 eV on Ti and 1 eV on V)", "starting_structure": "a calculated one from the Alexandria database"}, "ground_state": {"method": "r²SCAN+U", "program": "our DFT code", "energy_above_hull_meV_per_atom": 28, "magnetic_order": "ferromagnetic", "kind_of_order_is_decided_in_this_method": false}, "notes_on_the_results": {"notes": ["The remaining notes are on the crystal's structure and ground state.", "The lowest calculated mixture of competing phases rests on the fitted energy of Ni, with which that metal's compounds are usually off by 0.1 eV for each of its atoms, and seldom by over 0.3. Alloys and other metal-rich compounds of Ni are left out in r²SCAN+U, and one of them might lower the mixture.", "The magnetic order is undecided, since the lowest states are too close to rank with confidence."]}, "run_times": {"this_property": ["Our DFT code, r²SCAN+U single point with Bader charges (36 atoms, 98 k-points, spin-polarised): 94 s on 16 vCPUs (AMD EPYC)."]}}